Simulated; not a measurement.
{"formula": "TlCuSe", "space_group": "P4/nmm", "property": "refractive index and optical absorption", "method": {"name": "r²SCAN+rVV10 by independent particles, moved to HSE06's gap, without excitons, local fields, phonons or spin–orbit coupling", "program": "dft", "known_error": "In our tests on 54 crystals with direct gaps over 1.2 eV, it missed the refractive index measured below the gap by 3% on average, while Abbe numbers were about a quarter too high, and absorption near the edge was often only half the measured."}, "notes": ["Local fields would lower the index and the absorption most for light polarised perpendicular to its layers. In our tests on four layered semiconductors, that index less the one within the layers was 0.2 to 0.6 too high, so a large birefringence may be half the real one, and a small one many times too small or of the wrong sign.", "The onsets share the error of HSE06's gap. In our tests on 80 compounds of Cu or Ag, HSE06 missed the measured gap by 0.35 eV on average, and was usually too narrow.", "Coordinates of k are in the reciprocal axes of the conventional cell.", "The remaining notes are on the crystal's structure and ground state.", "r²SCAN+rVV10 puts Cu's and Ag's filled d levels too high, so such a compound's gap is typically 0.6 to 1.1 eV too narrow, and can close."], "caution": "Some of these results are doubtful; see the notes after them.", "values": {"refractive_index_at_long_wavelengths": 3.61, "electronic_permittivity": 13.1, "refractive_index_at_589_nm": 4.33, "refractive_index_at_589_nm_by_polarisation": {"across c": 4.32, "along c": 4.35}, "birefringence_at_long_wavelengths": 0.285, "birefringence_at_589_nm": 0.035, "abbe_number": null, "onset_of_direct_absorption_at_1_per_μm_eV": 1.49, "onset_above_band_gap_eV": 1.1, "onset_of_direct_absorption_at_10_per_μm_eV": 1.6, "direct_absorption_at_589_nm_per_μm": 30, "efficiency_of_an_ideal_solar_cell_0.5_μm_thick_by_direct_absorption_percent": 3.5}, "structure": {"origin_choice": 2, "cell": {"a": 4.008, "c": 8.336}, "sites": [["Tl", "2c", 0.25, 0.25, 0.3475], ["Cu", "2a", 0.75, 0.25, 0], ["Se", "2c", 0.25, 0.25, 0.8201]], "relaxed_in": "r²SCAN+rVV10", "starting_structure": "a calculated one from the Open Quantum Materials Database"}, "ground_state": {"method": "r²SCAN+rVV10", "program": "dft", "energy_above_hull_meV_per_atom": 26, "magnetic_order": "none"}, "notes_on_the_results": {"notes": ["Every transition is moved up by 0.56 eV, which makes the least direct gap 1.49 eV, as in HSE06. The band gap in HSE06 is 0.39 eV, and without phonons nothing is absorbed between the two.", "The transition across r²SCAN+rVV10's least direct gap, at a point near k = (0.3, 0, 0.5), is allowed: its Kane energy 2|p|²/m is 2.56 eV, as a mean over polarisations (3.8 across c and 0.00 along c). Another strong transition lies only 0.09 eV higher, and isn't counted.", "The polarisations' onsets lie close together: their spread, from where one reaches 1 per μm to where all do, is 0.08 eV.", "Up to 8 eV, the mean ε₂, smoothed, has peaks of 17 at 2.6 eV and 12 at 5.5 eV.", "Light of 589 nm lies above the direct gap, so the index there is the real part of a complex one, which we haven't tested and which can change fast with the wavelength. The mean index doesn't rise from 656 nm to 486, where it is 4.42 and 4.02, so it has no Abbe number.", "Sunlight (AM1.5G) offers 67.0 mA/cm² above the band gap of 0.39 eV, of which a film 500 nm thick on a mirror, with no reflection at its front, absorbs 29.2 by direct transitions. With only the radiative loss of a perfect absorber with that gap, a film's efficiency would be 3.5%. With so indirect a gap a real film also absorbs with a phonon's help, as silicon does, and could be far more efficient.", "Spin–orbit coupling, which is left out, narrows the least direct gap by 0.17 eV, and may move the onsets by as much. A solar cell's efficiency could be far from this one.", "The remaining notes are on the crystal's structure and ground state.", "Another structure of this formula, one built by analogy with a form of TlAgSe, in space group Pnma, lies 11 meV per atom below the crystal."]}, "run_times": {"this_property": ["HSE06 single point with band energies (6 atoms, 128 k-points, bands at 4 k-points): 25 s on 16 vCPUs (AMD EPYC).", "HSE06 single point (6 atoms, 128 k-points): 24 s on 16 vCPUs (AMD EPYC).", "r²SCAN+rVV10 single point with independent-particle optics, 2 runs (6 atoms, 216 k-points): 15 s (1 k-point for the optics, 10 empty bands) and 87 s (26 empty bands) on 4 vCPUs (AMD EPYC).", "Together these used 20 vCPU-minutes."]}}